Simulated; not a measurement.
{"formula": "C28H34CoN4O12", "space_group": "P-1", "property": "band gap", "method": {"name": "HSE06, without phonons or spin–orbit coupling", "program": "dft", "known_error": "In our tests on 44 magnetic insulators of 3d metals, HSE06 missed the measured gap, mostly an edge of absorption, by 0.7 eV on average, and was usually too wide."}, "notes": ["Excitations within a partly filled d shell can absorb light far below this gap.", "Coordinates of k are in the reciprocal axes of the conventional cell.", "The remaining notes are on the crystal's structure and ground state.", "r²SCAN+rVV10 can choose the wrong magnetic order, or give one to a crystal that really has none."], "caution": "The crystal's structure or ground state is in some doubt; see the notes after the results.", "structure": {"cell": {"a": 8.022, "b": 9.618, "c": 9.839, "alpha": 99.92, "beta": 92.05, "gamma": 106.54}, "sites": [["N", "2i", -0.0018, 0.4072, 0.7742], ["N", "2i", 0.1473, 0.8468, -0.0002], ["H", "2i", 0.0383, 0.3341, 0.1102], ["H", "2i", 0.0418, 0.7004, 0.2792], ["H", "2i", 0.0708, 0.5248, 0.2462], ["H", "2i", 0.0584, 0.864, 0.4855], ["H", "2i", 0.0944, 0.9628, 0.3761], ["H", "2i", 0.0852, 0.3674, 0.5219], ["H", "2i", 0.1063, 0.0214, 0.7672], ["H", "2i", 0.1758, 0.1902, 0.8511], ["H", "2i", 0.2337, 0.6282, 0.6184], ["H", "2i", 0.3245, 0.8811, 0.6178], ["H", "2i", 0.3449, 0.0167, 0.113], ["H", "2i", 0.3886, 0.3895, 0.1736], ["H", "2i", 0.4527, 0.6012, 0.003], ["H", "2i", 0.4476, 0.134, 0.8786], ["H", "2i", 0.45, 0.0151, 0.3592], ["H", "2i", 0.4511, 0.3484, 0.7259], ["H", "2i", 0.4785, 0.8186, 0.709], ["Co", "1a", 0, 0, 0], ["C", "2i", 0.0956, 0.7056, 0.935], ["C", "2i", 0.1337, 0.2032, 0.2804], ["C", "2i", 0.1451, 0.456, 0.8585], ["C", "2i", 0.186, 0.4293, 0.4669], ["C", "2i", 0.2025, 0.6138, 0.9304], ["C", "2i", 0.2274, 0.3598, 0.3417], ["C", "2i", 0.2701, 0.5769, 0.5218], ["C", "2i", 0.3091, 0.9014, 0.0638], ["C", "2i", 0.3578, 0.4427, 0.2716], ["C", "2i", 0.3686, 0.6711, 1.0008], ["C", "2i", 0.4021, 0.6571, 0.4519], ["C", "2i", 0.4228, 0.8172, 0.0682], ["C", "2i", 0.4449, 0.5886, 0.326], ["C", "2i", 0.4582, 0.8745, 0.6244], ["O", "2i", 0.0233, 0.1268, 0.3487], ["O", "2i", 0.1103, 0.8722, 0.3976], ["O", "2i", 0.1619, 0.0858, 0.856], ["O", "2i", 0.166, 0.1536, 0.1596], ["O", "2i", 0.2351, 0.3749, 0.8808], ["O", "2i", 0.4956, 0.7991, 0.4966]], "relaxed_in": "r²SCAN+rVV10", "starting_structure": "a measured one from the Crystallography Open Database"}, "values": {"band_gap_eV": 3.61, "gap_type": "direct", "valence_top_at": "zone-boundary point k = (0.5, −0.5, 0.5)", "conduction_bottom_at": "zone-boundary point k = (0.5, −0.5, 0.5)", "least_direct_gap_eV": 3.61}, "ground_state": {"method": "r²SCAN+rVV10", "program": "dft", "energy_above_hull_meV_per_atom": 162, "band_gap_eV": 1.71, "magnetic_order": "ferromagnetic", "kind_of_order_is_decided_in_this_method": false}, "notes_on_the_results": {"notes": ["Both edges belong to the minority spin.", "The valence bands are as high at the zone-boundary point k = (0.5, 0, 0), to within 0.01 eV.", "The remaining notes are on the crystal's structure and ground state.", "Its volume ends 5% smaller than in the measured structure from which it began. The calculation leaves out thermal and zero-point expansion.", "The magnetic order is undecided, since the lowest states are too close to rank with confidence. The spins lie 8.0 Å or more apart and hardly couple, so they would be paramagnetic at all but the lowest temperatures."]}, "run_times": {"this_property": ["HSE06 single point with band energies (79 atoms, 12 k-points, bands at 7 k-points, spin-polarised): 2.0 min on 32 vCPUs (AMD EPYC)."]}}